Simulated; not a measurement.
{"formula": "PtInF6", "space_group": "P-1", "property": "dielectric response", "method": {"name": "r²SCAN finite displacements for the vibrations and the Born charges, by forces and Berry phases, and HSE06 perturbation theory for the electronic permittivity, at 0 K, in its magnetic order", "program": "dft", "known_error": "In our tests of this method on magnetic insulators in which HSE06 gave a value, most of them with a U, the electronic permittivity was typically 5% from the measured one (12 crystals, whose mean errors reached 10%), and the static one typically 7% (15, many measured at room temperature, whose mean errors reached 21%), but no tested crystal had a moment on a 4d or 5d metal."}, "notes": ["Perturbation theory here doesn't take r²SCAN with spin, so the electronic permittivity is HSE06's, on the same structure.", "The indices and the reflectance, at normal incidence, hold well below the gap and above the vibrations, and the polarisability is by Clausius and Mossotti's relation. A single permittivity is a mean over directions, and the single index and the reflectance follow from the mean electronic permittivity. The principal indices are listed lowest first, and the birefringence is their spread.", "Tensors have x along a and y in the plane of a and b, and a Born tensor is that of the atom at its site's listed position, with a row for each direction of the field. An element's sites are numbered in the structure's order.", "The listed frequencies are harmonic, at Γ and transverse, with each degenerate set given once. Stability away from Γ wasn't calculated.", "The values leave out spin–orbit coupling.", "The remaining notes are on the crystal's structure and ground state.", "With spin–orbit coupling a gap in r²SCAN is usually too narrow, so it needn't be nearer the real one than the gap without.", "The magnetic orders were compared without spin–orbit coupling, which is strong on Pt, and can change which is lowest.", "r²SCAN can choose the wrong magnetic order, or give one to a crystal that really has none."], "caution": "Some of these results are doubtful; see the notes after them.", "values": {"static_permittivity": 5.76, "electronic_permittivity": 2.69, "ionic_permittivity": 3.07, "refractive_index": 1.64, "principal_refractive_indices": [1.614, 1.615, 1.687], "birefringence": 0.073, "reflectance_below_the_gap": 0.059, "electronic_polarisability_Å3_per_formula_unit": 9.53, "static_permittivity_tensor": [[5.08, -0.22, 0.93], [-0.22, 5.66, -0.08], [0.93, -0.08, 6.54]], "electronic_permittivity_tensor": [[2.64, -0.03, -0.08], [-0.03, 2.63, 0.07], [-0.08, 0.07, 2.79]], "born_charges_e": [{"site": "Pt", "mean": 2.92, "tensor": [[2.89, -0.18, 0.07], [0.46, 2.76, -0.05], [0.01, -0.13, 3.1]]}, {"site": "In", "mean": 3.59, "tensor": [[3.43, 0.63, 0.03], [-0.56, 3.46, 0.02], [0.01, -0.04, 3.88]]}, {"site": "F1", "mean": -1.06, "tensor": [[-1.31, -0.34, -0.77], [-0.3, -0.7, -0.36], [-0.74, -0.37, -1.17]]}, {"site": "F2", "mean": -1.05, "tensor": [[-0.59, -0.18, 0.16], [-0.1, -1.42, 0.82], [0.17, 0.79, -1.14]]}, {"site": "F3", "mean": -1.14, "tensor": [[-1.25, 0.29, 0.56], [0.46, -0.99, -0.44], [0.57, -0.34, -1.18]]}], "infrared_active_frequencies_cm-1": [111, 138, 155, 163, 199, 215, 255, 333, 348, 498, 527, 531], "permittivity_that_each_adds": [0.66, 0.11, 0.34, 0.42, 0.01, 0.1, 0.41, 0.07, 0.1, 0.32, 0.29, 0.25], "other_optical_frequencies_cm-1": [113, 141, 201, 237, 251, 274, 444, 468, 596], "highest_polar_longitudinal_frequency_cm-1": 620}, "structure": {"cell": {"a": 5.022, "b": 5.111, "c": 5.601, "alpha": 89.51, "beta": 64.25, "gamma": 62.04}, "sites": [["Pt", "1a", 0, 0, 0], ["In", "1g", 0, 0.5, 0.5], ["F", "2i", 0.1462, 0.0969, 0.2463], ["F", "2i", 0.1668, 0.2333, 0.7544], ["F", "2i", 0.4807, 0.4216, 0.2618]], "relaxed_in": "r²SCAN", "starting_structure": "a calculated one from the Alexandria database"}, "ground_state": {"method": "r²SCAN", "program": "dft", "energy_above_hull_meV_per_atom": 71, "magnetic_order": "antiferromagnetic"}, "notes_on_the_results": {"notes": ["Of the 3.07 that the ions add to the mean permittivity, 0.66 comes from the vibration at 111 cm⁻¹ (kinetic energy 87% F), 0.42 from that at 163 cm⁻¹ (56% In, 26% F and 18% Pt) and 0.41 from that at 255 cm⁻¹ (68% F, 22% Pt and 10% In). The polar vibrations' mean frequency, weighted by what each adds and taken over inverse squares, is 173 cm⁻¹.", "The lowest optical vibration's kinetic energy is 87% F, and the highest one's 100% F.", "Where the gap without exact exchange is narrow or closed, as it is here, HSE06's electronic permittivity can be far off.", "The structure's symmetry forbids piezoelectricity.", "For comparison, the crystal was relaxed again and calculated wholly in PBEsol, with a U of 2.5 eV on Pt. Its volume there is 1.7% larger. Its gap on the k-mesh is then 1.45 eV. That gives a mean electronic permittivity of 3.14 and a static one of 6.12, with the lowest vibration at 109 cm⁻¹. That relaxation, and any run in PBEsol with phonons or Berry phases, count in this record's times, but not in its values.", "The remaining notes are on the crystal's structure and ground state.", "Without a U, the gap in r²SCAN of a compound with moments on an open d shell can be several times too narrow."]}, "run_times": {"this_property": ["r²SCAN finite-difference Γ-point phonons with their ground state (16 atoms, 96 k-points, spin-polarised): 6.8 min on 16 vCPUs (Intel Xeon).", "r²SCAN single point with Berry-phase polarisation, 25 runs (16 atoms, 280 k-points, spin-polarised): 9 s to 3.2 min each on 16 vCPUs, summing to 33 min.", "HSE06 single point (16 atoms, 36 k-points, spin-polarised): 38 s on 16 vCPUs (Intel Xeon).", "HSE06 DFPT permittivity and Born charges with their ground state (16 atoms, 36 k-points, further k-points of its own for the field's response, spin-polarised): 6.6 min on 32 vCPUs (Intel Xeon).", "PBEsol+U single point, 4 runs (16 atoms, spin-polarised): from 6 s (24 k-points, light settings) to 11 s (48 k-points) on 4 vCPUs (AMD EPYC), summing to 33 s.", "PBEsol+U single point (16 atoms, 168 k-points, spin-polarised): 16 s on 16 vCPUs (AMD EPYC).", "PBEsol+U search for the lowest filling of the orbitals, 2 runs (16 atoms, 12 k-points, spin-polarised, light settings): 3 to 4 s each on 4 vCPUs (AMD EPYC).", "PBEsol+U relaxation (16 atoms, 48 k-points, spin-polarised, 9 steps): 12 s on 16 vCPUs (AMD EPYC).", "PBEsol+U single point with band energies, 3 runs (16 atoms, 168 k-points, spin-polarised): from 11 s (bands at 24 k-points) to 19 s (bands at 45 k-points) on 16 vCPUs, summing to 47 s.", "PBEsol+U DFPT Γ-point phonons, permittivity and Born charges with their ground state (16 atoms, 96 k-points, further k-points of its own for the field's response, spin-polarised): 2.6 min on 16 vCPUs (Intel Xeon).", "Together these used 15 vCPU-hours."]}}